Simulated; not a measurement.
{"property": "formation energy and charge levels of a defect in a 2D semiconductor or insulator", "host": "monolayer InSe (GaSe type)", "formula": "InSe", "defect": "As on a site of Se", "symbol": "As_Se", "series": ["Atoms on a site of Se, in monolayer InSe, with what is put in changing", "Monolayers with As on the site of an anion, with the host changing"], "method": "Plane-wave PAW DFT in our DFT code, on a free-standing monolayer that repeats only in its plane, with no symmetry and no vibrations. r²SCAN+rVV10 made 56 rough relaxations in a cell of 36 sites at one k-point, from different sites, remade bonds, random moves and net spins, and from the lowest neutral shapes among 120 relaxations in the learned potential PET-MAD and in another. r²SCAN+rVV10 relaxed the lowest few at each charge in the main cell of 144 sites at Γ, and HSE06, which has no dispersion here, relaxed the lowest few of those, and each charge's shape at the next. r²SCAN+rVV10 also tried HSE06's lowest. rev-vdW-DF2 relaxed only r²SCAN+rVV10's lowest, or failing that HSE06's. Each of these three functionals has its own lattice, which is held. Forces were brought under 0.025 eV/Å. The charges from −2 to +2 were tried. The screened hybrid is a single point on HSE06's structure. It is r²SCAN with a share of exact exchange that follows the sheet's calculated screening, from 14% at short range to 100% at long range. Spin–orbit coupling is only in the values that name it, which are single points with any moment along the normal. Each listed charge's lowest state in the main cell was tested by our DFT code's search for lower electronic states. A charged cell is corrected to a lone defect by our own form of the dielectric-slab correction (after Komsa and others, Phys. Rev. X 4, 031044), with r²SCAN+rVV10's static polarisabilities and the far atoms' potentials. The large cell has 256 sites.", "lab_check_and_known_error": "This kind missed its lab check for levels, sites and ionisation energies, and passed it for the type of doping. The levels were measured by tunnelling in Mo and W dichalcogenides on substrates, while these sheets are free, and are themselves uncertain by 0.1 to 0.35 eV. With spin–orbit shifts added, HSE06's one-electron levels missed 21 measured depths by 0.30 eV on average (14% of the gap, against a mark of 10%), mostly by being shallower, and ordered 87% of clearly different pairs rightly. Its charge transition levels missed 12 by 0.29 eV (15%), the screened hybrid's by 0.27 (14%), and both ordered only 55% rightly. HSE06 had the measured type of doping in 24 of 26 cases, and the site, shape or spin in 10 of 14, some of them measured on thicker crystals, and two hosts' ionisation energies missed by 3% on average. Before doubtful measurements were set aside those were 25 of 29, 10 of 15 and, for three hosts, 6%. No formation energy was checked against a measurement. In r²SCAN+rVV10, and mostly in Mo and W dichalcogenides, a cell about twice as large moved formation energies and levels by 0.02 eV on average (under 1% of the mean energy or gap), though a shallow carrier's can move by 0.2. In that functional VASP repeated 49 formation energies to 0.02 eV on average (0.7% of their mean size), and 99 levels to under 0.01 eV (0.3% of the gap). In 59 cases from across this kind, a search with three times the starts found an HSE06 state that was over 0.1 eV lower (4% of a typical gap) at 10 of 195 charges, by up to 0.85 eV, though at none in a Mo or W dichalcogenide.", "definitions": "A defect counts as named while its guests stay near their sites and no other atom leaves its own by most of a bond. Other defects of the same atoms, such as swaps, weren't searched in full. Charge transition levels are thermodynamic, between the lowest shapes and spins found at each charge, and include the weakly screened energy of charging a sheet in vacuum. Of the band gaps, only the screened hybrid's and G₀W₀'s have that energy too, so a level just beyond another method's edge (a negative depth) can be inside a free sheet's gap. The screened hybrid's depths can be a few tenths of an eV too large, as its gap is mostly wider than G₀W₀'s and lacks spin–orbit coupling. A substrate or a dielectric would narrow the gap, and make donors and acceptors shallower. A carrier spreads over the cell if its mean weight on the outer half of the atoms is over 60% of that on all. A charge that is only such a carrier isn't counted, and a method that doesn't hold a charge has no value for its levels. A defect that is positive at mid-gap acts as a donor, and one that is negative as an acceptor, while a neutral one may still be a deep trap. There two charges are given where a level lies within 0.1 eV, and a neutral defect's spread carrier counts as given up. The screening length is 2π times the in-plane polarisability. One-electron levels are Kohn–Sham eigenvalues above that method's valence band, aligned by the far atoms with no charge correction. They're among the ten bands on either side of the last filled one, less those that spread over the cell. Without spin or spin–orbit coupling each holds two electrons. HSE06's solid reservoirs have r²SCAN+rVV10's cells, which are scaled to its own minimum unless they hold layers, chains or molecules. In a limit that is rich in one of the host's elements, the monolayer sets the other's, and no further compound is considered. A method in which the monolayer is unstable against its elements has no such limits. Heights count from the bent sheet, and nearest atoms are in Å from the defect's middle, with z along the normal. Moments are Hirshfeld's. A small v is a vacancy.", "notes": ["At the charge +2, r²SCAN+rVV10 didn't hold a further hole at the defect.", "At the charge -2, r²SCAN+rVV10 didn't hold a further electron at the defect.", "In HSE06 the charge +1 is stable over less than 0.15 eV, which is within the method's error."], "host_values": {"lattice_constants_Å": {"HSE06": [4.039], "r²SCAN+rVV10": [4.007], "rev-vdW-DF2": [4.049]}, "bonds_in_HSE06_Å": {"In–Se": [2.65], "In–In": [2.8]}, "band_gap_eV": {"HSE06": 2.27, "screened hybrid": 3.18, "r²SCAN+rVV10": 2.07, "rev-vdW-DF2": 1.46, "r²SCAN+rVV10 with spin–orbit coupling": 2.05, "G₀W₀ from r²SCAN, on HSE06's structure": 3.02}, "valence_band_from_the_vacuum_eV": {"HSE06": -6.43, "screened hybrid": -6.95, "r²SCAN+rVV10": -6.27, "rev-vdW-DF2": -6.16, "r²SCAN+rVV10 with spin–orbit coupling": -6.24}, "static_screening_length_in_r²SCAN+rVV10_Å": 40.1, "carriers_trapped_by_the_perfect_sheet": {"about": "In the same cells and methods, the sheet with no defect was searched for a pair of holes or of electrons that traps itself, from joined atoms and broken bonds, and in HSE06 for a single carrier, from a few distortions. A positive depth means that they are lower trapped than in the band, and a negative one that the state is metastable. No barrier to trapping was calculated, and none of this was checked against a measurement.", "states": [{"carriers": "a hole", "structure_in_HSE06": "No bond is made or broken. The largest moment is 0.09 μB, on Se.", "transition": "(+1/0)", "above_the_valence_band_eV": {"HSE06": -0.24, "screened hybrid": 0.2}}, {"carriers": "two holes", "structure_in_HSE06": "One In lies 1.09 Å outwards from a site of In, with 3 Se at 2.52 Å. One In lies 1.09 Å outwards from a site of In, with 3 Se at 2.52 Å. Those two sites are 2.80 Å apart, one above the other.", "transition": "(+2/0)", "above_the_valence_band_eV": {"HSE06": -0.41, "screened hybrid": -0.05, "r²SCAN+rVV10": -0.74}}]}, "formation_energy_eV_per_formula_unit": {"HSE06": -1.29, "r²SCAN+rVV10": -1.2, "rev-vdW-DF2": -0.89}}, "formation_energy_when_neutral_eV": {"from solid As (R-3m) and solid Se (P3_121)": {"HSE06": 1.9, "r²SCAN+rVV10": 1.9, "rev-vdW-DF2": 1.75, "r²SCAN+rVV10 in the large cell": 1.9}, "on the two limits": "They are lower bounds, since a guest's own compounds with the host's elements may form first, which can raise them by several eV.", "In-rich, with As from solid As (R-3m)": {"HSE06": 0.61, "r²SCAN+rVV10": 0.71, "rev-vdW-DF2": 0.87}, "Se-rich, with As from solid As (R-3m)": {"HSE06": 1.9, "r²SCAN+rVV10": 1.9, "rev-vdW-DF2": 1.75}}, "charge_with_the_Fermi_level_at_mid_gap": {"HSE06": "0 or -1", "screened hybrid": "0 or -1", "r²SCAN+rVV10": "-1", "rev-vdW-DF2": "0 or -1"}, "charges_stable_within_the_gap": {"HSE06": [1, 0, -1], "screened hybrid": [1, 0, -1]}, "charge_transition_levels": [{"transition": "(+1/0)", "from_the_vacuum_eV": {"HSE06": -6.43, "screened hybrid": -6.54, "r²SCAN+rVV10": -6.37, "rev-vdW-DF2": -6.25, "r²SCAN+rVV10 with spin–orbit coupling": -6.35, "r²SCAN+rVV10 in the large cell": -6.37}, "above_the_valence_band_eV": {"HSE06": 0.0, "screened hybrid": 0.41, "r²SCAN+rVV10": -0.1, "rev-vdW-DF2": -0.09, "r²SCAN+rVV10 with spin–orbit coupling": -0.11, "r²SCAN+rVV10 in the large cell": -0.1}, "below_the_conduction_band_eV": {"HSE06": 2.27, "screened hybrid": 2.77, "r²SCAN+rVV10": 2.17, "rev-vdW-DF2": 1.55, "r²SCAN+rVV10 with spin–orbit coupling": 2.16, "r²SCAN+rVV10 in the large cell": 2.17}}, {"transition": "(0/-1)", "from_the_vacuum_eV": {"HSE06": -5.34, "screened hybrid": -5.38, "r²SCAN+rVV10": -5.35, "rev-vdW-DF2": -5.41, "r²SCAN+rVV10 with spin–orbit coupling": -5.34, "r²SCAN+rVV10 in the large cell": -5.35}, "above_the_valence_band_eV": {"HSE06": 1.09, "screened hybrid": 1.56, "r²SCAN+rVV10": 0.92, "rev-vdW-DF2": 0.75, "r²SCAN+rVV10 with spin–orbit coupling": 0.9, "r²SCAN+rVV10 in the large cell": 0.92}, "below_the_conduction_band_eV": {"HSE06": 1.17, "screened hybrid": 1.61, "r²SCAN+rVV10": 1.15, "rev-vdW-DF2": 0.71, "r²SCAN+rVV10 with spin–orbit coupling": 1.15, "r²SCAN+rVV10 in the large cell": 1.15}}], "agreement_of_the_methods": "HSE06, r²SCAN+rVV10 and rev-vdW-DF2 agree on the sign of the formation energy from the elements, and span 0.15 eV, or 8% of the largest. HSE06, screened hybrid, r²SCAN+rVV10 and rev-vdW-DF2 agree on its charge at mid-gap, though a level lies close to there. From the vacuum, the 4 functionals' (+1/0) levels span 0.29 eV, or 13% of HSE06's gap. From the vacuum, the 4 functionals' (0/-1) levels span 0.07 eV, or 3% of HSE06's gap.", "states": [{"charge": 1, "method": "HSE06", "net_spin_μB": 0, "structure": "One As lies 0.41 Å inwards from a site of Se, with 3 In at 2.59 Å.", "Bader_charges_e": ["As -0.53"], "one_electron_levels_in_the_gap_eV": {"HSE06": ["0.55: empty, 35% on As, 33% on Se, 32% on In"], "r²SCAN+rVV10 with spin–orbit coupling": ["0.29 (×2): empty"]}, "charge_correction_eV": 0.69, "nearest_atoms": ["As 0.00 0.00 2.28", "In 0.00 -2.46 1.47", "In 2.13 1.23 1.46", "In -2.13 1.23 1.46", "Se 2.05 -3.56 2.65", "Se -2.05 -3.56 2.65", "Se -2.06 3.56 2.65", "Se 4.11 0.00 2.65", "Se 2.06 3.56 2.65", "Se -4.11 0.00 2.65"]}, {"charge": 0, "method": "HSE06", "net_spin_μB": 1, "structure": "One As lies 0.21 Å inwards from a site of Se, with 3 In at 2.61 Å.", "largest_moments_μB": ["As 0.55"], "Bader_charges_e": ["As -0.59"], "one_electron_levels_in_the_gap_eV": {"HSE06": ["0.18: up, filled, 46% on Se, 34% on In, 19% on As", "0.02 (×2): down, filled, 62% on Se, 35% on In", "1.17: down, empty, 45% on As, 34% on In, 21% on Se"], "r²SCAN+rVV10 with spin–orbit coupling": ["0.01 (×2): filled", "0.19: filled", "0.77: empty"]}, "nearest_atoms": ["As 0.00 0.00 2.49", "In 0.00 -2.40 1.48", "In -2.08 1.20 1.48", "In 2.08 1.20 1.48", "Se -2.05 -3.55 2.69", "Se 4.10 0.00 2.69", "Se 2.05 3.55 2.69", "Se -4.10 0.00 2.69", "Se -2.05 3.55 2.69", "Se 2.05 -3.55 2.69"]}, {"charge": -1, "method": "HSE06", "net_spin_μB": 0, "structure": "One As lies 0.25 Å outwards from a site of Se, with 3 In at 2.61 Å.", "Bader_charges_e": ["As -0.65"], "one_electron_levels_in_the_gap_eV": {"HSE06": ["0.13 (×2): filled, 57% on Se, 36% on In, 6% on As", "0.49: filled, 37% on In, 36% on Se, 28% on As"], "r²SCAN+rVV10 with spin–orbit coupling": ["0.03 (×2): filled", "0.12 (×2): filled", "0.15 (×2): filled", "0.46 (×2): filled"]}, "charge_correction_eV": 0.68, "nearest_atoms": ["As 0.00 0.00 2.98", "In 0.00 -2.19 1.56", "In -1.89 1.09 1.56", "In 1.89 1.09 1.56", "Se 4.07 0.00 2.69", "Se 2.04 -3.53 2.69", "Se 2.03 3.53 2.69", "Se -2.04 -3.53 2.69", "Se -2.04 3.53 2.69", "Se -4.08 0.00 2.69"]}], "run_times": ["r²SCAN+rVV10 single point in our DFT code (36 atoms): 12 s on 4 vCPUs (AMD EPYC).", "r²SCAN+rVV10 rough relaxations of the search, up to eight in turn, in our DFT code, 15 runs (36 atoms): 30 to 2,490 s each on 4 vCPUs (AMD EPYC, Intel Xeon).", "relaxations with a learned potential, and not DFT (36 atoms): 10 s on one shared H100.", "relaxations with the learned potential PET-MAD, and not DFT (36 atoms): 80 s on 16 vCPUs (AMD EPYC).", "r²SCAN+rVV10 single point in our DFT code, 5 runs (144 atoms): 73 to 474 s each on 16 vCPUs (AMD EPYC, Intel Xeon).", "r²SCAN+rVV10 relaxation in our DFT code, 7 runs (144 atoms): 129 to 464 s each on 16 vCPUs (AMD EPYC, Intel Xeon).", "HSE06 single point in our DFT code (144 atoms): 15 s on one H200.", "HSE06 relaxation in our DFT code, 7 runs (144 atoms): 14 to 32 s each on one H200.", "HSE06 search for a lower electronic state in our DFT code, 3 runs (144 atoms): 52 to 72 s each on one H200.", "r²SCAN+rVV10 search for a lower electronic state in our DFT code, in which at least one calculation stopped for want of memory (144 atoms): 191 s on 16 vCPUs (AMD EPYC).", "r²SCAN+rVV10 search for a lower electronic state in our DFT code (144 atoms): 216 s on 60 vCPUs (AMD EPYC).", "screened hybrid single point in our DFT code (144 atoms): 53 s on one H200.", "screened hybrid single point with a search for a lower electronic state in our DFT code, 3 runs (144 atoms): 76 to 179 s each on one H200.", "rev-vdW-DF2 single point in our DFT code (144 atoms): 48 s on 16 vCPUs (AMD EPYC).", "rev-vdW-DF2 relaxation with a search for a lower electronic state in our DFT code, 3 runs (144 atoms): 133 to 617 s each on 16 vCPUs (AMD EPYC, Intel Xeon).", "r²SCAN+rVV10 spin–orbit single point in our DFT code (144 atoms): 18 s on one H200.", "r²SCAN+rVV10 spin–orbit single point with a search for a lower electronic state in our DFT code, 3 runs (144 atoms): 16 to 48 s each on one H200.", "r²SCAN+rVV10 single point in our DFT code (256 atoms): 119 s on 32 vCPUs (AMD EPYC).", "r²SCAN+rVV10 relaxation in our DFT code, 3 runs (256 atoms): 17 to 30 s each on one H200.", "r²SCAN+rVV10 search for a lower electronic state in our DFT code, 2 runs (144 atoms): 210 to 511 s each on 16 vCPUs (AMD EPYC)."]}